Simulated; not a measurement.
{"formula": "CeOs4P12", "space_group": "Im-3", "property": "the elastic constants, and the bulk, shear and Young's moduli, in a hybrid", "method": {"name": "small strains in a hybrid, starting from the crystal as relaxed in PBE0", "program": "dft", "run_in": "PBE0", "as_run": ["The DFT code strained the relaxed crystal in PBE0. Its stresses aren't corrected for its coarse k-mesh, since we make no such correction for a magnetic insulator."], "in_general": "The crystal is strained slightly along each independent direction, in the hybrid that relaxed it and its own magnetic order. Each cell's atoms are relaxed on a coarse k-mesh, and r²SCAN's change of stress on a fine one corrects for that, except in a magnetic or correlated insulator, or where a strain nearly closes r²SCAN's gap. The moduli are Hill's means at 0 K. The DFT code relaxes the crystal and each strained cell's atoms, and gives the stresses. Our own scripts combine them and fit the constants."}, "notes": ["The DFT code strained the relaxed crystal in PBE0. Its stresses aren't corrected for its coarse k-mesh, since we make no such correction for a magnetic insulator."], "values": {"bulk_modulus_in_GPa": 201, "shear_modulus_in_GPa": 133, "Young's_modulus_in_GPa": 328}, "structure": {"cell": {"a": 8.05}, "sites": [["Ce", "2a", 0, 0, 0], ["Os", "8c", 0.25, 0.25, 0.25], ["P", "24g", 0, 0.143, 0.358]], "relaxed_in": "PBE0", "starting_structure": "a calculated one from the Materials Project"}, "notes_on_the_results": {"notes": ["Elastic constants in GPa (atoms relaxed under strains of about 1%): C₁₁ = 381, C₁₂ = 111, C₄₄ = 132.", "A polycrystal, by Hill's mean: bulk modulus 201 GPa, shear modulus 133 GPa, Young's modulus 328 GPa, Poisson's ratio 0.23."]}, "run_times": {"this_calculation": ["PBE0 relaxation in a fixed cell for the elastic constants, 3 runs (34 atoms, 2×2×2 k-mesh, spin-polarised): from 14 min (4 steps) to 44 min (6 steps) on 16 vCPUs, summing to 93 min."]}}